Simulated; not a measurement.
{"formula": "VRh2", "space_group": "Pnma", "property": "electric field gradients and quadrupole couplings", "method": {"name": "r²SCAN", "program": "dft", "known_error": "In our tests on 74 crystals, 83 quadrupole couplings of various elements lay typically 10% from the measured ones, and within 25% four times in five, though small ones can be far off."}, "notes": ["The gradients are for atoms at rest. Vzz is the tensor's principal value of largest size. A coupling is the size of eQVzz/h, for the isotope's tabulated quadrupole moment Q (Stone, IAEA, INDC(NDS)-0833, 2021). A site's number counts its element's sites in the structure's order."], "caution": "Some of these results are doubtful; see the notes after them.", "structure": {"cell": {"a": 5.178, "b": 4.104, "c": 7.684}, "sites": [["V", "4c", 0.1856, 0.25, 0.1104], ["Rh", "4c", 0.0435, 0.25, 0.7945], ["Rh", "4c", 0.16, 0.25, 0.436]], "relaxed_in": "r²SCAN", "starting_structure": "a calculated one from the Alexandria database"}, "values": {"sites": {"V": {"Vzz_1e21_V_per_m2": 2.68, "asymmetry": 0.09, "Vzz_axis": "towards a neighbouring Rh", "isotope": "51V", "quadrupole_coupling_size_MHz": 3.36, "highest_NQR_line_MHz": 0.72}, "Rh1": {"Vzz_1e21_V_per_m2": -2.81, "asymmetry": 0.41}, "Rh2": {"Vzz_1e21_V_per_m2": 4.29, "asymmetry": 0.02}}}, "ground_state": {"method": "r²SCAN", "program": "dft", "energy_above_hull_meV_per_atom": 8, "magnetic_order": "none"}, "notes_on_the_results": {"notes": ["Among the atoms of V, Vzz lies along 2 different directions.", "By Löwdin's projections, V's d orbitals hold 3.77 electrons, and dxy + dx²−y² − (dxz + dyz)/2 − dz² is +0.08, with z along the axis of Vzz. These counts move charge from anions to cations, so they compare only between sites with like neighbours, and to about 0.03 electron. A positive imbalance makes Vzz more positive, but uneven p orbitals, which aren't counted, often outweigh it.", "At Rh1 and Rh2, a coarser mesh of k-points may change the gradient by up to a quarter, or by 0.04 × 10²¹ V/m² where it is small."]}, "run_times": {"this_property": ["r²SCAN single point with electric field gradients (12 atoms, 1,188 k-points): 18 s on 16 vCPUs (AMD EPYC).", "r²SCAN single point with electric field gradients (12 atoms, 540 k-points): 25 s on 4 vCPUs (AMD EPYC).", "r²SCAN single point (12 atoms, 540 k-points): 51 s on 4 vCPUs (AMD EPYC).", "Together these used 9.9 vCPU-minutes."]}}